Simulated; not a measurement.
{"formula": "Ge0.367Sn0.633", "space_group": "Fd-3m", "property": "random alloy", "of": {"alloy": "Ge1-xSnx", "x": 0.633}, "method": {"name": "r²SCAN on a special quasirandom cell of 90 atoms, at 0 K and without the entropy of mixing; the gap is HSE06's without spin–orbit coupling, self-consistent on one k-point, plus what a dense mesh adds in the end members, and with degenerate band edges averaged", "program": "The DFT code, and icet 4.0 for the arrangement", "known_error": "In our tests on 14 alloys of tetrahedral semiconductors, the gap (with spin–orbit coupling, where that was calculated) was on average 0.2 eV narrower than the measured one (mostly at low temperature); outside the nitrides the bowing was on average 0.1 eV off, and usually too small; and six alloys' interaction parameters lay on average 0.03 eV from those fitted to phase diagrams, usually above."}, "notes": ["Sn's gap counts as negative, since its bands are inverted.", "The distances are means over each shared site's 4 nearest atoms.", "Our list of phases has no other structure of this formula, so none was compared."], "values": {"band_gap_eV": 0, "band_gap_with_spin_orbit_eV": 0, "bowing_at_this_x_eV": 1.75, "end_members_gaps_in_this_structure_eV": {"Ge": 0.77, "Sn": -0.41}, "mixing_energy_meV_per_atom": 49.4, "interaction_parameter_eV_per_shared_site": 0.213, "formation_energy_eV_per_atom": 0.049, "density_g_per_cm3": 5.55, "volume_Å3_per_atom": 30.44, "volume_above_vegards_law_percent": 0.3, "mean_nearest_neighbour_distances_Å": {"Ge–Ge": 2.53, "Ge–Sn": 2.67, "Sn–Sn": 2.81}}, "structure": {"origin_choice": 2, "cell": {"a": 6.245}, "sites": [[{"Ge": 0.367, "Sn": 0.633}, "8a", 0.125, 0.125, 0.125]], "relaxed_in": "r²SCAN", "starting_structure": "one between the relaxed Ge and Sn, both begun in the structure of Ge, which is a measured one from the Crystallography Open Database"}, "ground_state": {"method": "r²SCAN", "program": "dft", "energy_above_hull_meV_per_atom": 49}, "notes_on_the_results": {"notes": ["The bands are inverted, the s-like level lying 0.38 eV below the p-like top.", "With the coupling the bands are inverted, the s-like level lying 0.54 eV below the p-like top.", "The structure is the supercell's average, in Ge's symmetry, and the atoms lie up to 0.26 Å from its sites. A learned potential took the relaxation's first steps, and DFT finished it.", "The formation energy is relative to grey Sn and diamond Ge."]}, "run_times": {"this_property": ["r²SCAN single point, 5 runs (2 atoms): from 1 s (9×9×9 k-mesh) to 9 s (360 k-points) on 4 vCPUs, summing to 22 s.", "r²SCAN relaxation, 3 runs (2 atoms): from 2 s (7×7×7 k-mesh, 4 steps) to 13 s (14×14×14 k-mesh, 2 steps) on 4 vCPUs, summing to 19 s.", "r²SCAN relaxation (90 atoms, 2×2×2 k-mesh, 4 steps): 23 min on 16 vCPUs (Intel Xeon).", "r²SCAN single point with band energies, 9 runs (2 atoms): from 1 s (9×9×9 k-mesh, bands at 9 k-points) to 4 s (45 k-points, bands at 3 k-points) on 4 vCPUs, summing to 26 s.", "r²SCAN single point with band energies (90 atoms, 1 k-point, bands at 1 k-point): 2.3 min on 16 vCPUs (AMD EPYC).", "The learned potential PET-MAD, relaxations of the shaken end members, with the choice of their supercell (90 atoms): 69 s on 4 vCPUs (AMD EPYC).", "HSE06 single point with band energies, 4 runs (2 atoms, bands at 3 k-points): from 14 s (45 k-points) to 18 s (6×6×6 k-mesh) on 16 vCPUs (AMD EPYC), summing to 64 s.", "icet and the learned potential PET-MAD, search for a special quasirandom structure, and its relaxation to start DFT from (90 atoms): 76 s on 4 vCPUs (AMD EPYC).", "r²SCAN+SOC single point with band energies, 2 runs (2 atoms, 45 k-points, bands at 3 k-points): 10 to 14 s each on 4 vCPUs (AMD EPYC).", "r²SCAN+SOC single point with band energies (90 atoms, 1 k-point, bands at 1 k-point): 39 min on 32 vCPUs (Intel Xeon).", "HSE06 single point with unfolded bands (90 atoms, 1 k-point, bands at 1 k-point): 42 min on 32 vCPUs (Intel Xeon).", "Together these used 51 vCPU-hours.", "Its runs, timed or not, include those on its pure end members."]}}